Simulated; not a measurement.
{"formula": "SrCa3Ge2", "space_group": "Pmc2_1", "property": "lattice thermal conductivity", "of": {"temperature_K": 600}, "method": {"name": "the phonons' Boltzmann equation with three-phonon, four-phonon and isotope scattering, and wave-like tunnelling between branches, on forces from r²SCAN", "program": "The DFT code, phono3py 4.13 and FourPhonon 1.3, with our own scripts for the force constants", "known_error": "In our test of r²SCAN near 300 K on 7 crystals with such strongly damped phonons, it was typically a factor of 1.4 from the measured value, and mostly too low."}, "notes": ["Sr and Ca are ordered here on sites with like surroundings, over which a real sample may mix them at random. The conductivity is the ordered model's. Scattering by disorder is left out, so the disordered alloy's may be several times lower, above all where it mixes unlike masses.", "The conductivity is a mean over directions, for the perfect lattice as it is at 0 K, whether or not that survives to this temperature.", "The force constants were fitted to the forces in 118 randomly displaced supercells, with Born charges found by perturbation theory with r²SCAN.", "The strongest bonds set the cubic forces' share, which says little of a loosely held atom.", "The carriers' medians are weighted by the heat that each mode carries, and that of the free path needn't be the product of the other two. These medians follow whichever modes still carry the heat, so more scattering can raise them.", "Branches are counted from the lowest at each wavevector.", "The phonons' mesh has 637 wavevectors, and a listed mode's share of the heat is that of all its equivalent wavevectors together. The modes nearest Γ also stand for the longer waves that the mesh misses, so their shares, and those of the lowest frequencies, depend on the mesh. The four-phonon rates are sampled at random, so the lifetime and share of a mode that is scattered mostly that way can be far off.", "Tunnelling between branches is in the conductivity, and is left out of the shares of the heat and of the medians.", "An element's sites are numbered in the order in which the structure lists them.", "Wavevectors q are in the reciprocal axes of the conventional cell."], "caution": "Some of these results are doubtful; see the notes after them.", "structure": {"cell": {"a": 4.894, "b": 9.051, "c": 7.909}, "sites": [["Sr", "2a", 0, 0.071, 0], ["Ca", "2a", 0, 0.33, 0.3693], ["Ca", "2b", 0.5, 0.1798, 0.6684], ["Ca", "2b", 0.5, 0.4262, 0.0429], ["Ge", "2a", 0, 0.3563, 0.7557], ["Ge", "2b", 0.5, 0.1489, 0.2795]], "relaxed_in": "r²SCAN", "starting_structure": "a calculated one from the Alexandria database"}, "values": {"conductivity_W_per_m_K": 0.77, "conductivity_by_axis_W_per_m_K": {"a": 0.78, "b": 0.75, "c": 0.76}, "isotopically_pure_conductivity_W_per_m_K": 0.77, "conductivity_in_100_nm_grains_W_per_m_K": 0.7, "conductivity_by_axis_within_one_100_nm_grain_W_per_m_K": {"a": 0.72, "b": 0.68, "c": 0.7}, "frequency_below_which_heat_is_carried_in_100_nm_grains_cm-1": {"50%": 47, "90%": 132}, "percent_of_heat_by_the_lowest_three_branches_in_100_nm_grains": 64, "lattice_thermal_diffusivity_mm2_per_s": 0.55, "isochoric_heat_capacity_MJ_per_m3_K": 1.4, "heat_carriers": {"median_free_path_nm": 6.6, "median_speed_km_per_s": 2.3, "median_lifetime_ps": 2.6, "percent_of_heat_capacity_that_carries_half_the_heat": 0.99}, "frequency_below_which_heat_is_carried_cm-1": {"50%": 43, "90%": 126}, "percent_of_heat_by_frequency_cm-1": {"0 to 20": 10, "20 to 40": 36, "40 to 60": 21, "60 to 80": 10, "80 to 100": 6, "100 to 120": 6, "120 to 140": 4, "140 to 160": 2, "over 160": 5}, "percent_of_heat_by_branch": {"1": 20, "2": 23, "3": 26, "4": 3, "5": 4, "6": 2, "7 to 36": 23}, "modes_that_carry_the_most_heat": [{"branch": 3, "at": "q = (1/13, 0, 0)", "equivalent_wavevectors": 2, "frequency_cm-1": 24, "speed_km_per_s": 4.4, "lifetime_ps": 14, "percent_of_heat": 3.2}, {"branch": 3, "at": "q = (0, 1/7, 0)", "equivalent_wavevectors": 2, "frequency_cm-1": 23, "speed_km_per_s": 4.3, "lifetime_ps": 13, "percent_of_heat": 3.0}, {"branch": 3, "at": "q = (0, 1/7, 1/7)", "equivalent_wavevectors": 4, "frequency_cm-1": 34, "speed_km_per_s": 4.0, "lifetime_ps": 6.5, "percent_of_heat": 2.5}, {"branch": 3, "at": "q = (1/13, 1/7, 1/7)", "equivalent_wavevectors": 8, "frequency_cm-1": 42, "speed_km_per_s": 4.0, "lifetime_ps": 3.0, "percent_of_heat": 2.0}, {"branch": 3, "at": "q = (1/13, 1/7, 0)", "equivalent_wavevectors": 4, "frequency_cm-1": 33, "speed_km_per_s": 4.2, "lifetime_ps": 4.9, "percent_of_heat": 1.9}, {"branch": 3, "at": "q = (0, 0, 1/7)", "equivalent_wavevectors": 2, "frequency_cm-1": 25, "speed_km_per_s": 4.1, "lifetime_ps": 7.8, "percent_of_heat": 1.9}, {"branch": 3, "at": "q = (1/13, 0, 1/7)", "equivalent_wavevectors": 4, "frequency_cm-1": 37, "speed_km_per_s": 4.5, "lifetime_ps": 4.0, "percent_of_heat": 1.9}, {"branch": 2, "at": "q = (0, 1/7, 0)", "equivalent_wavevectors": 2, "frequency_cm-1": 13, "speed_km_per_s": 2.6, "lifetime_ps": 23, "percent_of_heat": 1.9}], "heat_capacity_weighted_anharmonic_linewidth_percent_of_frequency": 4.6, "cubic_forces_at_classical_thermal_displacements_percent_of_harmonic": 24, "four_phonon_percent_of_heat_carrying_phonons_scattering": 18, "tunnelling_percent_of_conductivity": 33}, "ground_state": {"method": "r²SCAN", "program": "dft", "energy_above_hull_meV_per_atom": 6, "magnetic_order": "none"}, "notes_on_the_results": {"notes": ["The conductivity would be 17% higher without four-phonon scattering, and unchanged in the relaxation-time approximation.", "Our own correction for the longest sound waves, which phono3py's mesh samples poorly, gives 9% of the conductivity.", "The grains' walls are taken to scatter every phonon. The conductivity in grains includes 0.25 W/(m K) of tunnelling, which was calculated again with the walls' scattering added to the modes' widths. The values by axis within one grain include tunnelling.", "Tunnelling isn't calculated again for the mean values without four-phonon scattering and with one isotope of each element, but is held at 0.25 W/(m K).", "By the fitted force constants, the lowest optical mode at Γ is 72 cm⁻¹, moving the atoms mostly along a, with 53% of its kinetic energy on Ge (35% on Ge1 and 18% on Ge2), 31% on Sr and 16% on Ca; and the lowest mode of the waves that double the cell, at q = (0, 1/2, 0), is 39 cm⁻¹, moving the atoms mostly along a, with 42% of its kinetic energy on Ge (30% on Ge1 and 12% on Ge2), 38% on Sr and 20% on Ca (14% on Ca2). Under 40 cm⁻¹ the fit can be off by tens of cm⁻¹, and can hide a weak instability. A mode can be low because its atoms are heavy, so these shares needn't show which atom is held most loosely.", "At 600 K its phonons are strongly damped. Heat then also shifts their frequencies, which is left out, and can change the value by a third or more.", "A separate calculation of its harmonic spectrum, by frozen waves, found no imaginary mode at its own wavevectors.", "The remaining notes are on the crystal's structure and ground state.", "At its size, the gap in r²SCAN is typically 20 to 40% too narrow, by our tests, and can be under half the real one."]}, "run_times": {"this_property": ["Drawing of randomly displaced supercells: 1 s on 4 vCPUs (AMD EPYC).", "r²SCAN single point, 122 runs: from 7 s (48 atoms, 4 k-points) to 30 s (60 atoms, 8 k-points) on 16 vCPUs (AMD EPYC), summing to 31 min.", "r²SCAN DFPT permittivity and Born charges with their ground state (12 atoms, 108 k-points, further k-points of its own for the field's response): 61 s on 16 vCPUs (AMD EPYC).", "phono3py and FourPhonon, phonon Boltzmann transport with three-phonon scattering and randomly sampled four-phonon processes, after a fit of force constants to given forces (12 atoms, 637 three-phonon q-points): 3.4 min on 16 vCPUs (AMD EPYC).", "Together these used 9.5 vCPU-hours."]}}